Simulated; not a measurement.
{"formula": "LaEuCuO4", "space_group": "I4mm", "property": "electric field gradients and quadrupole couplings", "method": {"name": "r²SCAN+U (U = 3 eV on Cu)", "program": "dft", "known_error": "In our tests on 74 crystals, none a known magnet or with a U, 83 quadrupole couplings lay typically 10% from the measured ones, but small ones can be far off, and in four salts with nearly degenerate d orbitals Fe's Mössbauer splittings were mostly 1.6 to 3 times too large."}, "notes": ["The gradients are for atoms at rest. Vzz is the tensor's principal value of largest size. A coupling is the size of eQVzz/h, for the isotope's tabulated quadrupole moment Q (Stone, IAEA, INDC(NDS)-0833, 2021). A site's number counts its element's sites in the structure's order.", "Spin–orbit coupling is left out, which can move the gradients at and beside Eu. In our tests it moved some heavy elements' by next to nothing, and Bi's in Bi₂Se₃ by over half.", "The gradients are those of the magnetic state, whose order, uneven filling of the orbitals or slight distortion can give a site a gradient or an asymmetry that the structure's symmetry forbids. Where it makes a site's atoms differ, the largest is given. An NQR line leaves out the hyperfine field of that order, which would split it.", "The remaining notes are on the crystal's structure and ground state.", "r²SCAN puts Eu's filled 4f levels too high, which narrows the gap of a compound of divalent Eu or closes it, and its volume can be 5% too small. It also binds trivalent Eu too weakly, by about 0.6 eV for each Eu atom beyond its usual error, in our test against measurement.", "Beside the open 4f shell of trivalent Ce, Eu or Yb, the gap in r²SCAN+U usually opens at the 4f levels, and was 4 to 8 times too narrow in our tests on five oxides.", "r²SCAN+U can choose the wrong magnetic order, or give one to a crystal that really has none."], "caution": "The crystal's structure or ground state is in some doubt; see the notes after the results.", "structure": {"cell": {"a": 3.946, "c": 12.267}, "sites": [["La", "2a", 0, 0, 0], ["Eu", "2a", 0, 0, 0.2967], ["Cu", "2a", 0, 0, 0.6573], ["O", "4b", 0, 0.5, 0.1555], ["O", "4b", 0, 0.5, 0.3955]], "relaxed_in": "r²SCAN+U (U = 3 eV on Cu)", "starting_structure": "a calculated one, made by putting other elements into a structure from the Materials Project or the Crystallography Open Database and relaxing it with the learned potential PET-OMat"}, "values": {"sites": {"La": {"Vzz_1e21_V_per_m2": -3.58, "asymmetry": 0.01, "isotope": "139La", "quadrupole_coupling_size_MHz": 17.9, "highest_NQR_line_MHz": 3.83}, "Eu": {"Vzz_1e21_V_per_m2": null}, "Cu": {"Vzz_1e21_V_per_m2": -5.73, "asymmetry": 0.0, "Vzz_axis": "along c", "isotope": "63Cu", "quadrupole_coupling_size_MHz": 30.5, "highest_NQR_line_MHz": 15.2}, "O1": {"Vzz_1e21_V_per_m2": 11.2, "asymmetry": 0.29, "isotope": "17O", "quadrupole_coupling_size_MHz": 6.96, "highest_NQR_line_MHz": 2.05}, "O2": {"Vzz_1e21_V_per_m2": -1.57, "asymmetry": 0.6, "isotope": "17O", "quadrupole_coupling_size_MHz": 0.969, "highest_NQR_line_MHz": 0.274}}}, "ground_state": {"method": "r²SCAN+U", "program": "dft", "energy_above_hull_meV_per_atom": 0, "magnetic_order": "antiferromagnetic"}, "notes_on_the_results": {"notes": ["In 10²¹ V/m², Vzz comes out as +3.7 (asymmetry 0.00) at Eu. That isn't given as a value, since the f shell isn't half full, and this calculation can't be relied on for which of its orbitals are filled.", "By Löwdin's projections, Cu's d orbitals hold 9.34 electrons, and dxy + dx²−y² − (dxz + dyz)/2 − dz² is −0.52, with z along the axis of Vzz. These counts move charge from anions to cations, so they compare only between sites with like neighbours, and to about 0.03 electron. A positive imbalance makes Vzz more positive, but uneven p orbitals, which aren't counted, often outweigh it.", "The remaining notes are on the crystal's structure and ground state.", "Its Eu has a moment of about 6 μB, which marks it as trivalent, or nearly so. The real trivalent ion has no moment in its ground state, since its orbital moment, which is left out here, cancels its spin. r²SCAN+U also puts its one empty majority-spin 4f level at or just above the Fermi level, which closes any real gap or makes it far too narrow.", "The electrons with a U may settle in several states, and this is the lowest that a search found in this cell."]}, "run_times": {"this_property": ["r²SCAN+U single point with electric field gradients (14 atoms, 200 k-points, spin-polarised): 41 s on 16 vCPUs (AMD EPYC).", "r²SCAN+U single point (14 atoms, 200 k-points, spin-polarised): 44 s on 16 vCPUs (AMD EPYC).", "Together these used 23 vCPU-minutes."]}}